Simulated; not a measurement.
{"defect": "a dangling bond on Si, backed by three Si", "passivant": "Cl", "place": "0.7 Å into the Si from interface 1, the upper (001) face of Si under HfSiO₄", "stack": "HfSiO₄ on Si(001)", "series": ["one dangling bond's passivants (at H114, a dangling bond on Si, backed by three Si) in a stack of HfSiO₄ on Si(001), by the passivant", "Cl on the dangling bonds in a stack of HfSiO₄ on Si(001)"], "model": "The clean cell has 234 atoms and is 10.9 × 10.9 Å in the plane. It repeats 17 Å of Si and 16 Å of amorphous HfSiO₄, with no vacuum. The cell is a periodic stack of 17 Å of Si(001), at its own r²SCAN lattice in the plane, and 16 Å of amorphous HfSiO₄, of about 5.5 g/cm³. The channel's two faces have 24 Si–O and 4 Si–H bonds, and 2 Si–Si between their own atoms. The film has just enough oxygen to close every shell. The learned potentials NEP89 and PET-MAD melted the film and cooled it over about 160 ps, with restraints that kept the faces' chosen bonds, the layers and a small dipole, and kept it from crystallising. It was chosen from several such quenches for a clean gap and a weak field in the channel, in r²SCAN. r²SCAN made and undid 24 defects in it, to let it settle, and relaxed its atoms and its period. A real interface has many local structures, and this is only one model.", "method": "Plane-wave PAW DFT in our DFT code, with waves that fade out about a cutoff of 510 eV and end at 561, the one k-point (¼, ¼, ¼) and 0.01 eV of Gaussian smearing. The meta-GGA r²SCAN and the screened hybrid HSE06 each relaxed all the atoms, at a fixed lattice. The learned potential PET-MAD, which knows no charge, relaxed 11 starts of the bare defect and 40 with the passivant, and proposed their forms. Rough neutral single points, and then the relaxed states' orbitals, suggested which charges could be stable with the Fermi level between about -1.6 and 2.7 eV on HSE06's scale below. No charge past ±4 was tried, nor past ±2 in a cell that differs from the clean one only by an O atom or an added H. r²SCAN relaxed the likeliest forms, and any that were built by rule, with the charge +1, 0 or −1 when bare and 0 with the passivant. In each charge that the passivated one held, it also relaxed any new form among the lowest two that another learned potential found from those forms and 32 or more distortions. For the passivated defect that search had two rounds, whose starts and forms are counted together, repeats included. The second had more and other distortions, and handed up to twice as many forms to r²SCAN. HSE06 relaxed the lowest of them, and further starts. Each charge's lowest state was then solved again with a free spin and a search for lower electronic states. A charge counts only if it stays at the defect, and its periodic images are removed by this study's own solution of Komsa and Pasquarello's model for layered dielectrics. The single points are only of the charges that HSE06 holds. So small a cell can't show a shallow level. A layer's band edges are calculated apart, in the same functional on a k-mesh, and lined up by the potential at its inner atoms. They are the bulk material's, and lack a thin layer's confinement, though a monolayer's are those of the lone sheet. A crystal's have r²SCAN's shift from spin–orbit coupling, which nothing else has, and a glass's lie in the tails of its bands. No energy has vibrations or temperature.", "known_errors": "Against 10 measured activation energies of H₂'s reaction with dangling bonds and of the H's loss, with zero-point terms, HSE06 was 0.35 eV off on average (16% of their size). That missed our marks, but beat predicting no change between like cases. The others' mean misses were: HISS 0.36 eV (17%), r²SCAN 0.39 eV (18%). At the Si and Ge of a channel, its barriers counted from H₂ in the gas were on average 0.33 eV too low (21%), and its energies to free an H atom 0.48 eV too high (18%). Some of the measured barriers count from H₂ dissolved in the oxide, which could move that first error by 0.1 eV (6%) either way. Those are all in Si, SiGe, SiC or SiO₂, and no other material's, passivant's or step's energy was checked. r²SCAN's anharmonic X–H stretches were on average 2.6% from 12 measured ones, some of them on free surfaces. That failed our check, as it did no better between like cases than predicting no change. Against 10 measured levels of dangling bonds at Si and SiC under SiO₂, HSE06 was 0.58 eV off on average (28% of the gap). That failed our check, as it did no better between like cases than predicting no change. On Si its +1/0 levels were on average 0.31 eV too low (28%), and its 0/−1 levels 0.13 eV too high (12%). On SiC those of a C adatom over a second-layer C, which may not be the measured centre, were 2.01 eV too high (62%). Against 46 measured levels of main-group defects in bulk crystals, placed in the middle of such stacks' channels, HSE06 gave a value for 43, and was 0.13 eV off on average (7% of the gap). That missed our marks, but beat predicting no change between like cases. Against 24 measured levels of transition metals placed likewise, HSE06 was 0.18 eV off on average (13% of the gap). That passed our check. Against 9 measured levels in insulators, which are less surely assigned, HSE06 gave a value for 7, and was 0.54 eV off on average (8% of the insulator's calculated gap), mostly too low. That missed our marks, but beat predicting no change between like cases. Against 36 measured valence offsets at insulators, HSE06 was 0.73 eV off on average (36% of their size), mostly too low. That missed our marks, but beat predicting no change between like cases. HSE06's isotropic hyperfine couplings were a median of 22% from 9 measured ones. That missed our marks, but beat predicting no change between like cases. A 4×4 k-mesh moved r²SCAN's formation energies of seven defects by up to 0.03 eV (about 1%) in a stack on Si that is 12 Å wide, and a Si vacancy's by 0.18 eV (about 5%) in one of 11 Å. The search for forms had one round unless the method says two, and it can miss a lower one, above all in a glass. After one round, a harder search put some charge over 0.1 eV lower in r²SCAN in 18 of 70 random defects, by 0.55 eV on average (19% of those formation energies) and up to 1.3. After two, a third round did so in 8 of 50 others, by 0.47 eV on average (23% of those formation energies) and up to 1.0. A state with fewer than two unpaired electrons had our DFT code's light search for lower electronic states, and its standard one lowered none of 180 such states. In 139 defects, VASP's r²SCAN levels on the same structures differed by 0.02 eV on average (0.8% of the first layer's HSE06 gap). In 73 cases drawn at random, a wider search from another seed found a passivated form over 0.1 eV lower in r²SCAN for 21, by up to 3.44 eV (74% of its binding energy). In 69 cases, VASP's r²SCAN binding energy on the same structures differed by 0.03 eV on average (0.5%).", "notes": ["The stack was built round an H atom at this site, so a larger passivant may have less room than one that was there as the insulator grew.", "In each charge the search preferred forms in which the passivant stays as a cap on that atom. One with other bonds can be lower.", "With the passivant: No other charge was run, as no form had an orbital at the defect that could take one in that range. This cell can't show a shallow level.", "With the passivant: The defect may have further levels in its own layer's wider gap, since a charge whose orbital lies in the bands of Si can't be kept on it here."], "conventions": "Edges, levels and orbitals count from each functional's own valence edge of Si, where that layer comes nearest to the bare defect. A built-in field makes that edge vary with depth, which moves any energy that changes the charge. A binding energy is what it takes to remove the passivant, and a reaction energy is negative where passivation gives energy off. An energy at an edge or at mid-gap has the Fermi level there in Si, and each defect in its lowest held charge. Atoms keep their numbers in the clean stack, added ones follow those, and z runs across the layers. Each near atom is at its periodic image nearest the defect, so a bond may cross the cell's edge. An IAO charge is an atom's charge in our DFT code's intrinsic atomic orbitals.", "band_edges_eV": {"HSE06": {"Si": {"valence": 0.0, "conduction": 1.13}, "amorphous HfSiO₄": {"valence": -2.76, "conduction": 3.14}}, "HISS": {"Si": {"valence": 0.0, "conduction": 1.41}, "amorphous HfSiO₄": {"valence": -3.17, "conduction": 3.57}}, "TASK": {"Si": {"valence": 0.0, "conduction": 1.0}, "amorphous HfSiO₄": {"valence": -2.51, "conduction": 3.2}}, "r²SCAN": {"Si": {"valence": 0.0, "conduction": 0.76}, "amorphous HfSiO₄": {"valence": -2.22, "conduction": 2.53}}, "G₀W₀ from HSE06, in the bulk crystal, on HSE06's scale, with no like correction to the defect's levels": {"known_error": "G₀W₀'s edges aren't shown to be better than the hybrids'. It has no vertex terms or vibrations, its gap of Si is 1.41 eV, or 26% over the 1.12 measured at room temperature, and a start from r²SCAN made seven crystals' gaps 6 to 15% narrower.", "Si": {"valence": -0.55, "conduction": 0.86}}}, "binding_energy_eV": {"against a free Cl atom": {"with both in charge 0": {"HSE06": 3.36, "HISS": 3.41, "r²SCAN": 3.51}, "at the valence edge": {"HSE06": 3.25, "HISS": 3.16, "r²SCAN": 3.51}, "at mid-gap": {"HSE06": 3.36, "HISS": 3.41, "r²SCAN": 3.51}, "at the conduction edge": {"HSE06": 3.16, "HISS": 3.29, "r²SCAN": 3.43}}}, "reaction_energy_at_mid-gap_eV": {"exchanging atoms with Cl₂ molecules": {"HSE06": -2.06, "HISS": -2.2, "r²SCAN": -2.22}, "from HCl, giving off 1/2 H₂": {"HSE06": -1.08, "HISS": -1.18, "r²SCAN": -1.25}}, "effect on the gap of Si": {"bare, it has a deep level in the gap; with the passivant, it is neutral across the gap": ["HSE06", "HISS", "r²SCAN"]}, "lowest_held_charges_as_the_Fermi_level_rises_through_that_gap": {"bare": {"HSE06": ["+1", "0", "−1"], "HISS": ["+1", "0", "−1"], "TASK": ["0", "−1"], "r²SCAN": ["0", "−1"]}, "passivated": {"HSE06": ["0"], "HISS": ["0"], "r²SCAN": ["0"]}}, "charge_transition_levels_eV": {"bare": {"+1/0": {"HSE06": 0.11, "HISS": 0.24, "TASK": -0.21, "r²SCAN": -0.16}, "0/−1": {"HSE06": 0.93, "HISS": 1.3, "TASK": 0.73, "r²SCAN": 0.67}}, "passivated": "No deep level was found."}, "agreement_of_the_functionals": {"spread_of_the_binding_energy_at_mid-gap": "0.15 eV, or 4% of HSE06's binding energy", "all_give_the_reaction_with_the_elements_one_sign": true, "all_give_one_effect_on_the_gap": true}, "bare_at_mid-gap_in_HSE06": [{"charge": "0", "net_spin_moment_mu_B": 1, "atoms": [{"atom": "Si103", "bonds_angstrom": {"Si92": 2.32, "Si93": 2.329, "Si104": 2.368}, "bond_angles_degrees": [108.1, 108.4, 116.0], "iao_charge": -0.03, "iao_charge_in_the_clean_stack": 0.06}], "largest_move_of_a_host_atom_angstrom": {"within 5 Å": 0.08, "beyond": 0.04}, "hirshfeld_spins": {"Si103": 0.57}, "hyperfine_couplings_MHz": [{"atom": "Si103", "isotope": "Si-29", "isotropic": -287.6, "principal_values": [-425.4, -218.8, -218.5]}, {"atom": "Si88", "isotope": "Si-29", "isotropic": -56.4, "principal_values": [-62.0, -54.7, -52.6]}, {"atom": "Si87", "isotope": "Si-29", "isotropic": -49.5, "principal_values": [-55.0, -47.9, -45.7]}, {"atom": "Si104", "isotope": "Si-29", "isotropic": -8.0, "principal_values": [-15.1, -5.4, -3.5]}], "localised_orbitals": [{"eV": -0.22, "spin": "up", "filling": 1.0, "share_on_the_near_atoms": 0.49, "largest_shares": {"Si103": 0.24, "Si88": 0.04}}, {"eV": 1.25, "spin": "down", "filling": 0.0, "share_on_the_near_atoms": 0.67, "largest_shares": {"Si103": 0.34}}], "included_correction_for_periodic_images_eV": 0.0}], "passivated_in_HSE06": [{"charge": "0", "net_spin_moment_mu_B": 0, "atoms": [{"atom": "Cl235", "bonds_angstrom": {"Si103": 2.062}, "iao_charge": -0.24}, {"atom": "Si103", "bonds_angstrom": {"Cl235": 2.062, "Si93": 2.322, "Si92": 2.361, "Si104": 2.38}, "bond_angles_degrees": [97.7, 98.0, 107.1, 112.5, 115.1, 125.4], "iao_charge": 0.27, "iao_charge_in_the_clean_stack": 0.06}], "new_bonds_angstrom": {"Si103–Cl235": 2.06}, "largest_move_of_a_host_atom_angstrom": {"within 5 Å": 0.27, "beyond": 0.09}, "included_correction_for_periodic_images_eV": 0.0, "near_atoms_angstrom": {"Cl235": [0.07, -0.39, 0.95], "Si103": [-0.07, 0.39, -0.95], "Si93": [0.79, -1.44, -2.09], "Si104": [1.52, 2.14, -0.71], "O115": [1.78, 2.16, 0.9], "Si92": [-2.01, 1.34, -1.91], "O135": [-1.81, -0.47, 2.87], "Si102": [2.48, -2.53, -0.76], "O106": [3.47, -1.3, -0.32], "O209": [-1.87, 2.21, 2.71], "Hf134": [2.25, 1.79, 2.8], "Si88": [2.04, -0.09, -3.56], "Si96": [3.25, 1.33, -2.14], "O183": [2.35, -1.86, 2.95], "O215": [-0.94, -3.05, 2.76], "Si127": [-2.56, 0.87, 3.35], "O202": [1.07, 0.73, 4.13], "Si87": [-0.71, 2.72, -3.35], "Si191": [-1.81, -1.92, 3.57]}}], "run_times": ["r²SCAN relaxation in our DFT code, 10 runs (233 to 234 atoms): 97 to 474 s each on 16 vCPUs (AMD EPYC, Intel Xeon).", "search of the defect's forms with the learned potential PET-MAD, 3 runs (233 to 234 atoms): 153 to 281 s each on 16 vCPUs (AMD EPYC, Intel Xeon).", "r²SCAN single point with a search for lower states in our DFT code, 4 runs (233 to 234 atoms): 191 to 447 s each on 16 vCPUs (AMD EPYC, Intel Xeon).", "r²SCAN rough single points on the proposed forms in our DFT code, 3 runs (233 to 234 atoms): 128 to 202 s each on 16 vCPUs (Intel Xeon, Intel Xeon 6975P-C).", "HSE06 relaxation in our DFT code (234 atoms): 419 s on 16 vCPUs (AMD EPYC).", "HSE06 single point with a search for lower states in our DFT code, 4 runs (233 to 234 atoms): 41 to 55 s each on one H200.", "HSE06 relaxation in our DFT code, 3 runs (233 atoms): 15 to 24 s each on one H200.", "HISS single point with a search for lower states in our DFT code, 3 runs (233 atoms): 66 to 104 s each on one H200.", "HISS single point with a search for lower states in our DFT code, 2 runs (234 atoms): 67 to 94 s each on one H100.", "TASK single point with a search for lower states in our DFT code, 4 runs (233 to 234 atoms): 209 to 631 s each on 16 vCPUs (AMD EPYC, Intel Xeon).", "r²SCAN relaxation in our DFT code, 4 runs (234 atoms): 14 to 17 s each on one H100.", "relaxations with a learned potential, and not DFT, 2 runs (234 atoms): 3 to 7 s each on one shared H100.", "r²SCAN single point with a search for lower states in our DFT code (234 atoms): 15 s on one H100.", "HSE06 relaxation in our DFT code (234 atoms): 19 s on one H100.", "HSE06 single point with a search for lower states in our DFT code (234 atoms): 49 s on one H100."]}